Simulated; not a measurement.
{"formula": "Ba2BeNpSe5", "space_group": "Cmc2_1", "property": "magnetic ground state among collinear orders", "method": {"name": "r²SCAN+rVV10", "program": "dft", "known_error": "On compounds of Ce, Yb and the actinides in our tests, it told rightly whether a magnet has a net moment or is an antiferromagnet in 29 of 41, and gave moments to 30 of 43 that have no magnetic order."}, "notes": ["The moments are spins alone, and a site's is that within a sphere whose radius is about 0.4 of its atom's shortest bond.", "A label such as Se1 counts that element's sites, in the structure's order.", "The values with spin–orbit coupling rest on a further run, with no atom moved and the spins started along c. All the others leave it out. A small change in an actinide's spin doesn't show that the coupling matters little.", "A partly filled 5f shell has several states in r²SCAN, and a calculation can end in one that is up to 0.1 eV per atom above the lowest, with another gap and another ranking of the magnetic orders.", "The moments on neptunium are the spins alone, without the orbital moment, which opposes the spin and is usually as large or larger. The real moments on neptunium, and their order, may be quite different, or they may vanish.", "r²SCAN puts the filled 5f levels of neptunium too high and the empty ones too low, so the real gap may be much wider than r²SCAN's.", "With spin–orbit coupling a gap in r²SCAN+rVV10 is usually too narrow, so it needn't be nearer the real one than the gap without."], "caution": "Some of these results are doubtful; see the notes after them.", "structure": {"cell": {"a": 4.22, "b": 18.143, "c": 13.343}, "sites": [["Ba", "4a", 0, 0.1164, 0], ["Ba", "4a", 0, 0.1218, 0.3548], ["Be", "4a", 0, 0.4404, 0.2763], ["Np", "4a", 0, 0.1918, 0.6667], ["Se", "4a", 0, 0.0389, 0.6868], ["Se", "4a", 0, 0.3024, 0.0241], ["Se", "4a", 0, 0.3151, 0.3136], ["Se", "4a", 0, 0.343, 0.6762], ["Se", "4a", 0, 0.4999, 0.4164]], "relaxed_in": "r²SCAN+rVV10", "starting_structure": "a calculated one from the Alexandria database"}, "values": {"magnetic_order": "antiferromagnetic", "kind_of_order_is_decided_in_this_method": true, "net_moment_μB_per_formula_unit": 0.0, "site_moments_μB": {"Np": [3.05, -3.05], "Se1": [0.05, -0.05], "Se2": [0.05, -0.05], "Se3": [0.03, -0.03], "Se4": [0.05, -0.05]}, "with_spin_orbit": {"sizes_of_spin_moments_μB": {"Np": 2.87}}, "without_it_on_the_same_k_points": {"sizes_of_spin_moments_μB": {"Np": 3.05}}, "list_of_orders": [{"order": "the ground state's order (spins opposed in none of the Np–Np pairs at 4.22 Å, all at 7.31 Å and all at 9.31 Å)", "energy_meV_per_magnetic_atom": -1.6}, {"order": "spins opposed in none of the Np–Np pairs at 4.22 Å, half at 7.31 Å and all at 9.31 Å", "energy_meV_per_magnetic_atom": -1.5}, {"order": "spins opposed in none of the Np–Np pairs at 4.22 Å, none at 7.31 Å and all at 9.31 Å", "energy_meV_per_magnetic_atom": -1.4}, {"order": "spins opposed in none of the Np–Np pairs at 4.22 Å, all at 7.31 Å and none at 9.31 Å", "energy_meV_per_magnetic_atom": -0.6}, {"order": "parallel spins", "energy_meV_per_magnetic_atom": 0}, {"order": "spins opposed in all of the Np–Np pairs at 4.22 Å, half at 7.31 Å and half at 9.31 Å", "energy_meV_per_magnetic_atom": 3.7}]}, "ground_state": {"method": "r²SCAN+rVV10", "program": "dft", "energy_above_hull_meV_per_atom": 31}, "notes_on_the_results": {"notes": ["By their coarse meshes of k-points, the list's energies can be several meV off.", "Spins are parallel out to 4.22 Å, and opposed in all of the Np–Np pairs at 7.31 Å and in none at 8.44 Å. The spins form (010) layers 2.1 to 7.0 Å apart, two up and two down.", "This is the lowest state found from seven collinear starts. The list's distances and energies, per Np, are from rougher runs with fewer k-points, on the structure relaxed from parallel spins. With the full k-points, and relaxed only where that promised a gain, this state lies 1.6 meV per Np below parallel spins. Relaxing this order promised next to no gain, so its structure is the one to which the parallel start relaxed. The list leaves out further states, from −0.3 up.", "The ground state's band edges weren't searched for again with spin–orbit coupling, so its gap with that may be too wide."]}}